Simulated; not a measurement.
{"formula": "Zn4P6ON12", "space_group": "I-43m", "property": "point defect", "of": {"defect": "Zn on N's site"}, "method": {"name": "DD-RSH-CAM supercell at one k-point, with the atoms held where r²SCAN left them after a search in PBEsol, and corrected for its size", "program": "VASP 6.6.1, with our DFT code for the band gap and the permittivities, and pydefect 0.10.1 for the correction", "known_error": "This sort of defect wasn't checked systematically, but donors' levels deeper than 0.1 eV were 0.4 eV from measured ones on average, and anion vacancies' 0.2 eV."}, "notes": ["In our tests on nine oxides of Zn, Cd or main-group metals, DD-RSH-CAM's gap was always wider than the measured one, by 0.7 eV on average. So this gap may be too wide, and levels may lie nearer one edge or both than is given.", "The remaining notes are on the crystal's structure and ground state.", "The gap in r²SCAN is typically 20 to 30% too narrow, by our tests."], "caution": "Some of these results are doubtful; see the notes after them.", "structure": {"cell": {"a": 8.023}, "sites": [["Zn", "8c", 0.1483, 0.1483, 0.1483], ["P", "12d", 0.25, 0.5, 0], ["O", "2a", 0, 0, 0], ["N", "24g", 0.1374, 0.1374, 0.4015]], "relaxed_in": "r²SCAN", "starting_structure": "a calculated one from the Materials Project"}, "values": {"host_band_gap_eV": 5.69, "stable_charges": [3, 1, -1, -3], "further_charges_may_be_stable": true, "transition_levels": [{"charges": "+3/+1", "above_valence_band_eV": 3.07, "below_conduction_band_eV": 2.62}, {"charges": "+1/-1", "above_valence_band_eV": 3.75, "below_conduction_band_eV": 1.94}, {"charges": "-1/-3", "above_valence_band_eV": 5.27, "below_conduction_band_eV": 0.42}]}, "ground_state": {"method": "r²SCAN", "program": "our DFT code", "energy_above_hull_meV_per_atom": 0, "magnetic_order": "none"}, "notes_on_the_results": {"notes": ["Charges from +3 to −3 were calculated, in a supercell of 92 atoms whose images lie 11.3 Å apart. There, at one mean-value k-point, away from Γ, VASP relaxed 23 defect structures with PBEsol, and then, with r²SCAN, the best at each charge that the defect held. A relaxation stops, often at its first step in the second functional, once it is predicted to gain under 4 meV more in the first or 8 meV in the second, and that gain is counted. One that runs out of steps may have up to 50 meV left. The size correction (after Kumagai and Oba) uses a static permittivity of 8.6.", "VASP then ran DD-RSH-CAM on seven of the defect's structures and on the perfect cell, with the atoms held. Those are the states that were stable in r²SCAN or might become so, and the hybrid hasn't tested any other charge. The valence-band top is the perfect cell's highest level, moved by r²SCAN's step from its k-point to the true top, and the gap of 5.7 eV is DD-RSH-CAM's by our DFT code. DD-RSH-CAM's share of exact exchange falls from 100% at short range to 24% at long range, which is the inverse of the crystal's electronic permittivity, and is half way between at 0.3 Å.", "As the Fermi level rises through the gap, the defect's charge goes from +3 to +1, then −1, then −3. (+3/+1) lies 3.07 eV above the valence-band top and 2.62 eV below the conduction-band bottom. It takes more than one electron at once (negative U), and there the charge +2 lies 0.18 eV higher. (+1/−1) lies 3.75 eV above the valence-band top and 1.94 eV below the conduction-band bottom. It takes more than one electron at once (negative U), and there the charge 0 lies 0.34 eV higher. (−1/−3) lies 5.27 eV above the valence-band top and 0.42 eV below the conduction-band bottom. It takes more than one electron at once, but there the charge −2 lies 0.04 eV higher, so near that a negative U isn't shown.", "Counting from the valence-band top, the study from r²SCAN's energies, in HSE06's gap of 4.6 eV, has (+3/+1) at 2.25 eV; (+1/−1) at 2.85 eV; (−1/−3) at 4.56 eV. That puts (+3/+1) 2.39 eV, (+1/−1) 1.79 eV and (−1/−3) 0.08 eV below HSE06's conduction-band bottom.", "At a charge of −3, it has 2 N at 2.17 Å, 1 Zn at 2.50 Å and 2 P at 2.59 Å, where N had 2 P at 1.63 Å and 1 Zn at 2.03 Å (of which 1 Zn is now 2.71 Å away), and lies 1.8 Å off the site, and one Zn atom has moved 0.9 Å off its site. At a charge of −1, it has 2 N at 2.16 Å, 1 Zn at 2.21 Å and 2 P at 2.31 Å, where N had 2 P at 1.63 Å and 1 Zn at 2.03 Å, and lies 1.0 Å off the site, and one Zn atom has moved 1.2 Å off its site. At a charge of +1, it has 2 N at 2.18 Å, 2 P at 2.28 Å and 1 Zn at 2.60 Å, where N had 2 P at 1.63 Å and 1 Zn at 2.03 Å, and lies 0.9 Å off the site, and one Zn atom has moved 1.2 Å away from the defect's site. At a charge of +3, it has 1 O at 1.96 Å and 2 N at 1.98 Å, where N had 2 P at 1.63 Å and 1 Zn at 2.03 Å (of which 1 Zn is now 2.65 Å away and 2 P are now 3.28 Å away), and lies 2.1 Å off the site, and one Zn atom has moved 2.8 Å away from the defect's site.", "At a charge of +3 and −1 at least one starting structure didn't settle, or rearranged the whole cell, and is left out.", "No charge more positive than +3 was calculated, though it may reach one, so a level may be missing. At a charge of +3 it has moved so far that it is really an interstitial beside a vacancy. Only the nearest neighbours are listed, so longer bonds may be left out."]}, "run_times": {"this_property": ["Our DFT code, r²SCAN DFPT permittivity and Born charges with their ground state (23 atoms, 32 k-points, further k-points of its own for the field's response): 14 s on 16 vCPUs (AMD EPYC).", "Our DFT code, RPA@r²SCAN dielectric matrix at one q-point with its ground state (23 atoms, 2 k-points, 1,077 empty bands, 150 eV screening cutoff): 21 s on 16 vCPUs (AMD EPYC).", "Our DFT code, DD-RSH-CAM single point (23 atoms, 3×3×3 k-mesh): 20 s on 16 vCPUs (AMD EPYC).", "Our DFT code, DD-RSH-CAM's screened stand-in single point with band energies (23 atoms, 3×3×3 k-mesh, bands at 4 k-points): 66 s on 16 vCPUs (AMD EPYC).", "Our DFT code, r²SCAN single point (23 atoms, 32 k-points): 6 s on 4 vCPUs (Intel Xeon 6975P-C).", "Our DFT code, HSE06 single point with band energies (23 atoms, 3×3×3 k-mesh, bands at 4 k-points): 37 s on 16 vCPUs (AMD EPYC).", "Our DFT code, r²SCAN single point with band energies (23 atoms, 5×5×5 k-mesh, bands at 4 k-points): 12 s on 4 vCPUs (Intel Xeon 6975P-C).", "Our DFT code, r²SCAN DFPT Γ-point phonons, permittivity and Born charges with their ground state (23 atoms, 32 k-points, further k-points of its own for the field's response): 49 s on 16 vCPUs (AMD EPYC).", "pydefect, finite-size charge corrections, 32 runs: 2 to 4 s each on 4 vCPUs, summing to 77 s.", "Its runs, timed or not, include those on the perfect crystal, and the semilocal search for the defect's structures."]}}